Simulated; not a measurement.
{"formula": "Sr6As2PCl3", "space_group": "C2/m", "property": "relaxed structure and formation energy", "method": {"name": "r²SCAN+rVV10", "program": "dft"}, "notes": ["A learned potential took the relaxation's first steps, and DFT finished it. No distortion of lower symmetry was looked for, except any that an order of spins or orbitals brings, so the crystal may be unstable against one.", "The hull is built from a list of measured and predicted phases of these elements, in the same method. Most of those were relaxed by a learned potential and then loosely by DFT, which in a few left the potential's cell as it was.", "A label such as Sr1 counts that element's sites, in the structure's order.", "Our list of phases has no other structure of this formula, so none was compared.", "The gap in r²SCAN+rVV10 is typically 20 to 30% too narrow, by our tests."], "structure": {"cell": {"a": 7.735, "b": 13.397, "c": 7.466, "beta": 110.2}, "sites": [["Sr", "4i", 0.2541, 0, 0.7761], ["Sr", "8j", 0.2393, 0.1643, 0.2248], ["As", "4g", 0, 0.3332, 0], ["P", "2a", 0, 0, 0], ["Cl", "2d", 0, 0.5, 0.5], ["Cl", "4h", 0, 0.1654, 0.5]], "relaxed_in": "r²SCAN+rVV10", "before_relaxation": {"source": "a calculated one from the Alexandria database", "space_group": "C2/m", "cell": {"a": 7.789, "b": 13.494, "c": 7.664, "beta": 109.8}, "sites": [["Sr", "4i", 0.2546, 0, 0.7805], ["Sr", "8j", 0.2371, 0.1638, 0.2202], ["As", "4g", 0, 0.3331, 0], ["P", "2a", 0, 0, 0], ["Cl", "2d", 0, 0.5, 0.5], ["Cl", "4h", 0, 0.1645, 0.5]]}}, "values": {"formation_energy_eV_per_atom": -1.986, "energy_above_hull_meV_per_atom": 20, "cohesive_energy_eV_per_atom": 4.09, "band_gap_eV": 1.6, "gap_is_direct": false, "least_direct_gap_eV": 1.76, "density_g_per_cm3": 3.72, "volume_Å3_per_atom": 30.25, "magnetic_order": "none", "dimensions_of_bonding": 3, "is_polar": false, "nearest_neighbours_Å": {"Sr–P": 2.99, "Sr–As": 3.04, "Sr–Cl": 3.2}, "neighbours": {"Sr1": "1 P at 2.99 Å, 2 As at 3.04 Å and 3 Cl (2 at 3.20 and 1 at 3.25 Å) [SrPAs₂Cl₃ octahedron, angles 87 to 96°]", "Sr2": "1 P at 2.99 Å, 2 As at 3.04 Å and 3 Cl (2 at 3.21 and 1 at 3.26 Å) [SrPAs₂Cl₃ octahedron, angles 87 to 96°]", "As": "6 Sr at 3.04 Å", "P": "6 Sr at 2.99 Å", "Cl1": "6 Sr (4 at 3.21 and 2 at 3.25 Å)", "Cl2": "6 Sr (2 at 3.20, 2 at 3.21 and 2 at 3.26 Å)"}, "lowest_mixture_of_other_formulas": [{"formula": "Sr2AsCl", "space_group": "I4_1/amd", "share_of_atoms": 0.667, "formation_energy_eV_per_atom": -2.015, "structure_is_from": "our own calculations"}, {"formula": "Sr2PCl", "space_group": "I4_1/amd", "share_of_atoms": 0.333, "formation_energy_eV_per_atom": -1.99, "structure_is_from": "our own calculations"}], "energy_above_that_mixture_meV_per_atom": 20}, "notes_on_the_results": {"notes": ["Through its 2 As, 1 P and 3 Cl, each Sr shares edges with 12 Sr, and corners with 6 Sr (Sr–P/As/Cl–Sr 179 to 180°).", "The formation energy is relative to fcc Sr (ferromagnetic in r²SCAN+rVV10, unlike the real metal; the moments lower that metal by about 8 meV per Sr atom), grey As, black P (measured enthalpies usually start from red P or else from white P, which lies higher) and Cl₂ molecules.", "No moments survive from a start with parallel spins.", "The band gap is indirect, from Γ to the zone-boundary point k = (0.5, 0.5, −0.5). The least direct gap lies at the zone-boundary point k = (0.5, 0.5, −0.5). Here k is in the reciprocal axes of the conventional cell."], "on_the_method": {"known_error": "On compounds with a large volume per atom in our tests, it missed measured formation enthalpies by 0.06 eV per atom and volumes by 1.7% on average. Its competing phases and elements may have used any of our builds. Put on one zero, their energies agreed within 0.13 meV per atom in nine of ten, but about one magnetic run in fifty ended in another state."}}, "run_times": {"relaxation_and_ground_state": ["The learned potential PET-MAD, first guess at the structure, which DFT may not use (12 atoms): 9 s on 4 vCPUs (Intel Xeon).", "r²SCAN+rVV10 single point (12 atoms, 3×3×3 k-mesh, spin-polarised): 17 s on 4 vCPUs (Intel Xeon).", "r²SCAN+rVV10 single point (12 atoms, 5×5×5 k-mesh): 8 s on 16 vCPUs (AMD EPYC).", "r²SCAN+rVV10 relaxation (12 atoms, 3×3×3 k-mesh, 5 steps): 11 s on 16 vCPUs (Intel Xeon).", "r²SCAN+rVV10 single point with band energies, 2 runs (12 atoms, 3×3×3 k-mesh): 16 s (bands at 81 k-points) and 17 s (bands at 56 k-points) on 16 vCPUs (Intel Xeon).", "r²SCAN+rVV10 single point with band energies (12 atoms, 3×3×3 k-mesh, bands at 11 k-points): 11 s on 4 vCPUs (Intel Xeon).", "Together these used 16 vCPU-minutes."]}}